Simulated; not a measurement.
{"formula": "Hf2CrCo3", "space_group": "R-3m", "property": "magnetic ground state among collinear orders", "method": {"name": "r²SCAN", "program": "dft", "known_error": "On metals of V to Ni other than oxides and halides in our tests, it told rightly whether a magnet has a net moment or is an antiferromagnet in 82 of 96, made strong magnets' net moments 14% too large on average, and gave moments to 13 of 22 that have no magnetic order. Its competing phases and elements may have used any of our builds. Put on one zero, their energies agreed within 0.13 meV per atom in nine of ten, but about one magnetic run in fifty ended in another state."}, "notes": ["The moments are spins alone, and a site's is that within a sphere whose radius is about 0.4 of its atom's shortest bond.", "The values with spin–orbit coupling rest on a further run, with no atom moved and the spins started along c. All the others leave it out.", "The polarisation is averaged over about 0.1 eV.", "Moments that are too large can reverse the polarisation's sign, as they do in iron.", "r²SCAN puts the magnetic metals Cr, Fe and Co too low in energy beside many of their compounds, so one that has been made can seem unstable, most of all where that element is among its competing phases.", "In our tests r²SCAN made most magnetic metals' net moments too large, a few by over half. A weak moment can be several times too large, and even a large one may not be real."], "caution": "Some of these results are doubtful; see the notes after them.", "structure": {"cell": {"a": 4.935, "c": 12.093}, "sites": [["Hf", "6c", 0, 0, 0.375], ["Cr", "3a", 0, 0, 0], ["Co", "9d", 0.5, 0, 0.5]], "relaxed_in": "r²SCAN", "starting_structure": "a calculated one, made by putting other elements into a structure from the Materials Project or the Crystallography Open Database and relaxing it with the learned potential PET-OMat"}, "values": {"magnetic_order": "ferromagnetic", "kind_of_order_is_decided_in_this_method": true, "net_moment_μB_per_formula_unit": 5.3, "magnetisation_T": 0.73, "site_moments_μB": {"Hf": -0.29, "Cr": 2.22, "Co": 1.41}, "spin_polarisation_at_fermi_level_percent": 6, "with_spin_orbit": {"sizes_of_spin_moments_μB": {"Hf": 0.3, "Cr": 2.18, "Co": 1.38}, "net_spin_moment_μB_per_formula_unit": 5.12}, "without_it_on_the_same_k_points": {"sizes_of_spin_moments_μB": {"Hf": 0.3, "Cr": 2.18, "Co": 1.38}, "net_spin_moment_μB_per_formula_unit": 5.12}, "list_of_orders": [{"order": "parallel spins", "energy_meV_per_magnetic_atom": 0}, {"order": "spins opposed in 1/3 of the Co–Co pairs at 2.47 Å and 1/6 of the Co–Cr pairs at 2.47 Å", "energy_meV_per_magnetic_atom": 39}, {"order": "spins opposed in none of the Co–Co pairs at 2.47 Å and half of the Co–Cr pairs at 2.47 Å (1.7 μB on Cr)", "energy_meV_per_magnetic_atom": 52}, {"order": "Co opposed to Cr (spins opposed in none of the Co–Co pairs at 2.47 Å and all of the Co–Cr pairs at 2.47 Å)", "energy_meV_per_magnetic_atom": 67}]}, "ground_state": {"method": "r²SCAN", "program": "dft", "energy_above_hull_meV_per_atom": 121}, "notes_on_the_results": {"notes": ["By their coarse meshes of k-points, the list's energies can be several meV off.", "The opposed moments on Hf are too small to count in the order's name, and over 0.5 μB they would make it ferrimagnetic.", "This is the lowest state found from 11 collinear starts. The list's distances and energies, per Cr or Co atom, are from rougher runs with fewer k-points, on the structure relaxed from parallel spins. With the two compared states relaxed and with the full k-points, the best other state lies 24 meV per Cr or Co atom higher. The list leaves out further states, from +64 up.", "The best other state, which lay at +39 meV per Cr or Co atom in the rougher runs, has relaxed into a structure that differs from the ground state's by a strain of up to 3.5% and shifts of up to 0.04 Å. A start with parallel spins that is relaxed from there reaches no clearly lower form."]}}